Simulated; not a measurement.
{"material": "amorphous Ti₄₆Ta₃₂Nb₂₂ oxide", "family": "optical oxide films and glasses", "design": {"base": "Ti", "second": "Ta", "second_percent": 32, "third": "Nb", "third_percent": 22, "fourth": null, "fourth_percent": 0}, "nominal_atomic_percent": {"Nb": 6.73, "O": 69.42, "Ta": 9.79, "Ti": 14.07}, "method": "One cell of this glass, which learned potentials quenched from the melt and DFT then relaxed. One cell's values scatter about the glass's. Springs kept the hot anions from pairing. So fast a quench leaves more disorder than a real glass has, and the composition may really crystallise or unmix. VASP then calculated the cells in r²SCAN+rVV10 at one k-point, without spin. A cell counts as relaxed if no force is over 0.15 eV/Å. A learned potential proposes how the ions follow a strain or a field, and directions in which it slides are pinned. That can leave one cell's modulus a fifth too high. The moduli are Voigt's averages, an upper bound. Neighbours are counted within 1.32 times the cation's usual distance to its three nearest anions, and their means are over the cations. The mean bond length averages each kind of bond's median. The formation energy is from the elements' crystals and molecules, whose runs had their own cutoff and k-meshes, with no correction. The electrons' responses are plain r²SCAN's. The spectrum is of independent electrons on a finer mesh, with the empty bands raised by HSE06's shift. Tauc's line is fitted where α is 30,000 to 200,000 per cm, and no gap is given where it ends well below the cells' lowest transitions. The index is at 633 nm, from ε∞ in a finite field, with that spectrum's dispersion.", "check_against_measurements": {"summary": "Against measurements on dense films and bulk glasses of oxides and oxynitrides, this method's mean error, and its root-mean-square error in a change, were: density 1% low and 5% (45 cases); Young's modulus 18% low and 21% (29 cases); index 1% high and 3% (34 cases); dielectric constant κ 3% low and 37% (76 cases); Tauc gap 13% low and 23% (31 cases, and 1 with no value). Over amorphous materials of all sorts, they were 1% high and 2% for 50 bond lengths, and 1% high and 13% for 53 coordination numbers. No formation energy or thermal conductivity was compared.", "properties": {"density": {"bar": "met", "least_change_taken_as_resolved": "12%"}, "Young's modulus": {"bar": "missed, with an error in a change of 21% (23% among films), against a bar of 11% and 64% for predicting no change", "least_change_taken_as_resolved": "26%"}, "refractive index": {"bar": "missed, with an error in a change of 4.1% among films, against a bar of 3.5% and 19% for predicting no change", "least_change_taken_as_resolved": "7%"}, "dielectric constant κ": {"bar": "missed, with an error in a change of 37% (45% among films), against a bar of 15% and 90% for predicting no change", "least_change_taken_as_resolved": "57%"}, "Tauc gap": {"bar": "missed, with an error in a change of 23%, against a bar of 9% and 39% for predicting no change", "least_change_taken_as_resolved": "26%"}, "mean bond length": {"bar": "missed, with an error in a change of 2.7% among films, against a bar of 2% and 22% for predicting no change", "least_change_taken_as_resolved": "4%"}, "mean coordination number": {"bar": "missed, with an error in a change of 13% (15% among films), against a bar of 10% and 69% for predicting no change", "least_change_taken_as_resolved": "17%"}}}, "atoms_in_the_cell": {"Nb": 7, "O": 68, "Ta": 9, "Ti": 14}, "density_g_per_cm3": 5.113, "youngs_modulus_gpa": 94.599, "mean_coordination": 5.533, "mean_bond_length_angstrom": 1.951, "formation_energy_ev_per_atom": -3.079, "bulk_modulus_gpa": 72.509, "shear_modulus_gpa": 36.879, "failures": [], "structure_from_the_learned_potential": {"cubic_cell_side_angstrom": 10.997, "positions_angstrom": {"Nb": [[1.244, 0.162, 6.252], [4.894, 5.301, 8.946], [9.067, 2.282, 6.23], [8.591, 0.613, 9.951], [0.31, 8.231, 1.751], [1.292, 1.109, 9.628], [8.295, 4.016, 9.356]], "O": [[5.134, 3.432, 3.798], [2.632, 6.823, 5.451], [4.949, 2.661, 5.992], [7.648, 6.539, 2.42], [2.864, 10.14, 6.857], [8.832, 2.599, 8.154], [8.647, 10.513, 3.705], [8.245, 10.589, 0.279], [10.898, 7.903, 3.602], [9.979, 4.384, 10.359], [5.137, 0.004, 5.33], [3.067, 0.172, 9.768], [0.221, 9.48, 6.255], [1.191, 8.664, 10.988], [9.63, 2.001, 4.31], [3.178, 6.166, 8.489], [10.518, 1.116, 10.154], [4.852, 1.853, 10.993], [5.605, 6.873, 9.499], [7.516, 9.379, 6.203], [0.959, 2.592, 3.512], [4.724, 10.043, 0.517], [6.361, 3.823, 9.184], [2.961, 4.193, 2.026], [8.684, 6.648, 5.31], [2.856, 1.455, 5.375], [0.642, 3.532, 0.916], [7.485, 3.685, 5.661], [1.194, 7.772, 8.257], [4.569, 1.07, 7.955], [0.015, 10.042, 2.041], [7.743, 0.982, 5.887], [9.419, 4.052, 2.5], [0.717, 0.116, 4.427], [7.919, 8.058, 9.927], [6.276, 7.954, 0.971], [1.871, 1.539, 7.664], [6.238, 0.933, 3.4], [6.438, 8.735, 4.0], [4.596, 6.32, 2.363], [0.689, 5.137, 3.801], [9.428, 7.748, 7.674], [0.498, 5.217, 8.228], [1.921, 1.205, 0.615], [7.724, 5.372, 10.84], [5.227, 5.078, 6.99], [9.987, 4.087, 5.769], [10.588, 1.232, 6.579], [8.627, 5.236, 8.05], [0.288, 6.52, 5.999], [9.836, 7.377, 0.927], [6.872, 1.074, 9.222], [8.997, 10.151, 8.536], [2.43, 4.261, 6.526], [3.995, 3.366, 8.619], [6.827, 7.268, 7.221], [4.271, 4.976, 10.763], [8.373, 2.528, 10.844], [1.523, 2.986, 9.579], [1.874, 7.154, 2.317], [5.865, 9.531, 8.683], [6.085, 6.213, 4.608], [0.738, 10.573, 8.479], [3.669, 7.521, 0.234], [1.708, 5.938, 10.77], [3.54, 1.355, 2.544], [3.568, 8.768, 9.212], [10.04, 1.505, 1.769]], "Ta": [[7.573, 8.764, 8.213], [5.87, 4.39, 5.335], [6.91, 10.641, 4.747], [7.988, 7.007, 0.561], [3.294, 2.64, 6.988], [10.206, 0.372, 3.255], [4.635, 1.593, 4.194], [1.906, 6.066, 7.035], [1.961, 2.671, 1.986]], "Ti": [[6.058, 7.259, 2.801], [4.0, 10.311, 8.205], [7.151, 7.572, 5.492], [0.758, 4.585, 9.922], [1.245, 6.777, 4.122], [3.799, 0.55, 0.576], [9.649, 6.086, 6.701], [3.385, 5.793, 1.114], [10.488, 3.768, 3.983], [5.028, 8.475, 10.501], [9.762, 3.129, 0.994], [5.415, 2.117, 9.286], [10.814, 9.061, 7.903], [2.178, 7.663, 9.912]]}}, "structure_relaxed_by_dft": {"cubic_cell_side_angstrom": 10.945, "positions_angstrom": {"Nb": [[1.248, 0.103, 6.235], [4.821, 5.197, 8.94], [9.003, 2.217, 6.262], [8.569, 0.605, 10.004], [0.298, 8.249, 1.685], [1.305, 1.124, 9.552], [8.215, 4.004, 9.363]], "O": [[5.125, 3.407, 3.752], [2.634, 6.827, 5.402], [4.954, 2.613, 5.941], [7.601, 6.487, 2.407], [2.847, 10.032, 6.749], [8.751, 2.566, 8.165], [8.628, 10.452, 3.677], [8.291, 10.526, 0.406], [10.831, 7.881, 3.53], [9.906, 4.431, 10.329], [5.119, 10.915, 5.305], [3.09, 0.182, 9.682], [0.16, 9.409, 6.243], [1.217, 8.656, 10.908], [9.559, 2.01, 4.313], [3.117, 6.076, 8.485], [10.479, 1.134, 10.092], [4.791, 1.892, 0.028], [5.53, 6.793, 9.384], [7.571, 9.305, 6.162], [0.936, 2.568, 3.49], [4.808, 10.028, 0.375], [6.292, 3.738, 9.155], [2.934, 4.201, 2.045], [8.697, 6.555, 5.335], [2.856, 1.447, 5.318], [0.658, 3.543, 0.876], [7.491, 3.638, 5.655], [1.252, 7.743, 8.196], [4.583, 1.048, 7.852], [0.072, 10.05, 2.013], [7.706, 0.925, 5.906], [9.373, 4.079, 2.524], [0.719, 0.097, 4.413], [7.499, 8.2, 9.975], [6.154, 7.907, 1.061], [1.892, 1.503, 7.605], [6.229, 0.893, 3.359], [6.401, 8.682, 4.003], [4.483, 6.327, 2.451], [0.701, 5.121, 3.792], [9.359, 7.699, 7.789], [0.392, 5.253, 8.144], [1.925, 1.229, 0.56], [7.617, 5.416, 10.738], [5.17, 4.985, 6.951], [9.987, 4.077, 5.809], [10.541, 1.211, 6.574], [8.547, 5.197, 8.027], [0.285, 6.558, 5.957], [9.73, 7.464, 0.828], [6.822, 0.991, 9.291], [8.97, 10.111, 8.576], [2.365, 4.246, 6.483], [3.913, 3.289, 8.606], [6.809, 7.205, 7.189], [4.247, 4.935, 10.751], [8.332, 2.543, 10.836], [1.459, 3.014, 9.454], [1.86, 7.137, 2.259], [5.827, 9.503, 8.492], [6.086, 6.159, 4.602], [0.758, 10.5, 8.447], [3.728, 7.482, 0.185], [1.685, 5.935, 10.729], [3.509, 1.337, 2.516], [3.624, 8.732, 9.136], [10.007, 1.538, 1.753]], "Ta": [[7.611, 8.738, 8.127], [5.867, 4.337, 5.31], [6.882, 10.549, 4.7], [7.885, 7.028, 0.587], [3.281, 2.645, 6.916], [10.171, 0.41, 3.248], [4.615, 1.568, 4.16], [1.892, 6.079, 6.981], [1.971, 2.668, 1.971]], "Ti": [[5.985, 7.202, 2.835], [4.022, 10.247, 8.09], [7.175, 7.483, 5.486], [0.727, 4.608, 9.845], [1.244, 6.774, 4.063], [3.797, 0.526, 0.544], [9.679, 5.879, 6.683], [3.334, 5.837, 1.121], [10.441, 3.757, 3.986], [5.201, 8.465, 10.32], [9.744, 3.172, 1.011], [5.371, 2.041, 9.253], [10.779, 8.976, 7.91], [2.264, 7.642, 9.878]]}}, "run_times": ["melt and quench on the learned potential PET-MAD-S 1.6 (with VASP's single points, to correct its pressure), 6 runs (98 to 102 atoms): 8,139 to 9,187 s each on 4 vCPUs (AMD EPYC).", "r²SCAN+rVV10 relaxation in VASP, 6 runs (98 to 102 atoms): 542 to 2,193 s each on 16 vCPUs (AMD EPYC).", "r²SCAN response to a field in VASP, 4 runs (98 atoms): 1,245 to 1,957 s each on 16 vCPUs (AMD EPYC, Intel Xeon).", "r²SCAN+rVV10 force constants in VASP, 4 runs (98 atoms): 517 to 1,216 s each on 16 vCPUs (AMD EPYC, Intel Xeon).", "r²SCAN+rVV10 elastic constants in VASP, 6 runs (98 to 102 atoms): 1,155 to 1,770 s each on 16 vCPUs (AMD EPYC).", "HSE06 levels in VASP, 4 runs (98 atoms): 267 to 743 s each on 16 vCPUs (AMD EPYC).", "r²SCAN optical spectrum in VASP, 4 runs (98 atoms): 898 to 1,152 s each on 16 vCPUs (AMD EPYC)."]}